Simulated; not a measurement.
{"material": "AlN with Cr on 41.7% of the cation sites, stress-free", "series": ["AlN with 20 X on cation sites, in a cell of 48 formula units, stress-free: the element X changes", "AlN with n Cr on cation sites, in a cell of 48 formula units, stress-free: the number n changes"], "method": "Plane-wave PAW DFT in our DFT code, with static nuclei, in a neutral periodic cell of 48 formula units, Al28Cr20N48. Structures were searched with the learned potential PET-MAD, which also proposed the steps, and relaxed on r²SCAN+rVV10's forces at the k-point (¼, ¼, ¼). Values in r²SCAN, PBEsol and LDA are each relaxed again in that functional, on its own lattice, and HSE06's are single points on the r²SCAN+rVV10 structures. Energies, gaps and charges are taken on four k-points that include Γ, after a search for lower electronic states, which also tries spin in the main method, and in the others if the gap is narrow. A gap is between the last filled and the first empty level there, a defect's included. The smooth cutoff is centred at 570 eV, or 510 eV in HSE06. The cell's size and c/a are free, and it keeps its hexagonal or cubic shape. The cations are in one fixed quasi-random arrangement. The moments of Cr start high and parallel, and there is no Hubbard U. The search for lower states seldom changes that order, though opposed moments can lie lower, and by unlike amounts in different structures. Coordinations are Hoppe's effective ones, with their weighted bond lengths. The layered structure is the wurtzite's own cell, relaxed with each column's mean buckling held at zero, so it needn't be a minimum. Rock salt and zinc blende have a quasi-random arrangement of their own. Two cells' levels are lined up by the mean electrostatic potential at their N atoms. There is no vibrational, surface or interface energy.", "known_errors": ["The checks against measurements give mean differences, for r²SCAN+rVV10 unless another method is named. Our marks were set beforehand. A value's is in brackets, and changes between compositions or stresses have to be within 50% of their size, with 80% going the right way.", "The lattice constant a, against AlScN and GaScN films: 0.8% off on 13 values (mark 1%); the changes are 31% off; 9 of 9 go the right way. This met our marks.", "The ratio c/a, against AlScN, AlBN, GaScN and ZnMgO films: 0.9% off on 20 values (mark 1.5%); the changes are 33% off; 12 of 12 go the right way. This met our marks.", "The HSE06 gap, against AlScN, AlBN, AlYN and ZnMgO films: 12% off on 13 values (mark 10%); the changes are 39% off; 7 of 8 go the right way. This missed our marks.", "The dopant's share past which rock salt is lower than wurtzite, against where it first appears in films: 33% off on 4 values (mark 25%). This missed our marks. It's 49% against 35 to 40% in AlScN, 37% against 58% in ZnMgO, and 19% against 30% in AlCrN.", "Other dopants weren't checked, nor the effects of vacancies or strain.", "VASP's r²SCAN+rVV10 differs by 1% on 7 energies (of 339 meV per formula unit on average).", "In undoped crystals, on 33 energies (of 350 meV per formula unit on average), the differences from the RPA are 3% for r²SCAN+rVV10, 5% for r²SCAN, 9% for PBEsol, 6% for LDA and 4% for HSE06.", "A doped cell's stress-free phases are searched twice, the second time harder. So a lower form may remain.", "Another quasi-random arrangement of the dopants changed 36 energies between phases by 5% on average, and 27 meV per formula unit at most."], "doubts": ["Some of these results are doubtful; see the notes after them."], "lowest_of_these": {"r²SCAN+rVV10": "rock salt", "r²SCAN": "rock salt", "HSE06": "rock salt"}, "phases": {"wurtzite": {"search": "PET-MAD relaxed 51 starts, of which 51 kept this phase, and r²SCAN+rVV10 refined 2.", "r²SCAN+rVV10": {"a_A": 3.199, "c_A": 4.837, "c_over_a": 1.512, "mean_u": 0.3981, "least_and_most_buckling_of_a_column_A": [0.41, 0.54], "volume_per_cation_site_A3": 21.44, "by_element": {"Al": {"coordination": 4.0, "bond_A": 1.887, "bader_charge_e": 2.5}, "Cr": {"coordination": 4.0, "bond_A": 1.957, "bader_charge_e": 1.55}, "N": {"coordination": 3.9, "bond_A": 1.912, "bader_charge_e": -2.1}}, "moment_muB": 60.0}, "r²SCAN": {"a_A": 3.202, "c_A": 4.856}, "gap_eV": {"r²SCAN+rVV10": 0.02, "r²SCAN": 0.03, "HSE06": 0.52}}, "layered hexagonal (held flat)": {"r²SCAN+rVV10": {"a_A": 3.363, "c_A": 4.126, "c_over_a": 1.227, "mean_u": 0.5, "least_and_most_buckling_of_a_column_A": [0.0, 0.0], "volume_per_cation_site_A3": 20.2, "by_element": {"Al": {"coordination": 4.8, "bond_A": 1.955, "bader_charge_e": 2.52}, "Cr": {"coordination": 4.9, "bond_A": 2.012, "bader_charge_e": 1.58}, "N": {"coordination": 4.8, "bond_A": 1.977, "bader_charge_e": -2.13}}, "moment_muB": 60.0}, "r²SCAN": {"a_A": 3.368, "c_A": 4.132}, "gap_eV": {"r²SCAN+rVV10": 0.05, "r²SCAN": 0.06, "HSE06": 1.11}, "last_filled_and_first_empty_levels'_shifts_from_the_wurtzite_phase_eV": {"HSE06": [-0.55, 0.04]}}, "rock salt": {"search": "PET-MAD relaxed 51 starts, of which 51 kept this phase, and r²SCAN+rVV10 refined 2.", "r²SCAN+rVV10": {"a_A": 4.098, "volume_per_cation_site_A3": 17.2, "by_element": {"Al": {"coordination": 6.0, "bond_A": 2.036, "bader_charge_e": 2.54}, "Cr": {"coordination": 6.0, "bond_A": 2.066, "bader_charge_e": 1.63}, "N": {"coordination": 6.0, "bond_A": 2.048, "bader_charge_e": -2.16}}, "moment_muB": 60.0}, "r²SCAN": {"a_A": 4.104}, "gap_eV": {"r²SCAN+rVV10": 0.54, "r²SCAN": 0.58, "HSE06": 1.98}, "last_filled_and_first_empty_levels'_shifts_from_the_wurtzite_phase_eV": {"HSE06": [-1.37, 0.09]}}, "zinc blende": {"search": "PET-MAD relaxed 51 starts, of which 51 kept this phase, and r²SCAN+rVV10 refined 2.", "r²SCAN+rVV10": {"a_A": 4.41, "volume_per_cation_site_A3": 21.44, "by_element": {"Al": {"coordination": 4.0, "bond_A": 1.887, "bader_charge_e": 2.49}, "Cr": {"coordination": 4.0, "bond_A": 1.942, "bader_charge_e": 1.51}, "N": {"coordination": 4.0, "bond_A": 1.907, "bader_charge_e": -2.08}}, "moment_muB": 58.0}, "r²SCAN": {"a_A": 4.417}, "gap_eV": {"r²SCAN+rVV10": 0.0, "r²SCAN": 0.0, "HSE06": 0.0}}}, "r²SCAN+rVV10_structure_of_the_wurtzite_phase": {"cell_A": [[9.598, 0.0, 0.0], [0.0, 11.082, 0.0], [0.0, 0.0, 9.674]], "fractional_positions": {"Al": "0.9990 0.0026 0.0063; 0.1643 0.2436 0.0050; 0.9949 0.0025 0.5032; 0.1618 0.2490 0.5010; 0.9965 0.1662 0.7547; 0.1530 0.4099 0.7557; 0.0000 0.6752 0.2571; 0.1652 0.9204 0.2512; 0.9963 0.5008 0.5033; 0.9987 0.6674 0.7458; 0.1639 0.9192 0.7503; 0.3359 0.1636 0.2602; 0.5005 0.4083 0.2596; 0.5060 0.2464 0.5067; 0.5034 0.7493 0.0075; 0.5032 0.9203 0.2529; 0.5045 0.9154 0.7480; 0.8385 0.2533 0.0023; 0.6738 0.0041 0.5065; 0.8334 0.2523 0.5006; 0.6761 0.1670 0.7571; 0.8309 0.4168 0.7547; 0.6633 0.4977 0.0012; 0.8340 0.9194 0.2540; 0.6695 0.4998 0.5027; 0.8327 0.7529 0.5047; 0.6687 0.6663 0.7547; 0.8362 0.9175 0.7531", "Cr": "0.9984 0.1705 0.2479; 0.1610 0.4159 0.2414; 0.0019 0.5057 0.9982; 0.1684 0.7514 0.9955; 0.1740 0.7517 0.4983; 0.3366 0.0007 0.9920; 0.4959 0.2462 0.9894; 0.3338 0.9905 0.4975; 0.3324 0.1693 0.7385; 0.4922 0.4187 0.7415; 0.3307 0.4972 0.9972; 0.3322 0.6602 0.2461; 0.3260 0.4985 0.4983; 0.5019 0.7521 0.4924; 0.3382 0.6601 0.7479; 0.6644 0.0004 0.9934; 0.6677 0.1672 0.2401; 0.8354 0.4208 0.2434; 0.8362 0.7524 0.9977; 0.6685 0.6638 0.2432", "N": "0.9991 0.9984 0.1993; 0.1756 0.2411 0.1996; 0.9964 0.1665 0.4476; 0.1533 0.4121 0.4440; 0.9980 0.0024 0.6987; 0.1500 0.2513 0.6946; 0.9982 0.1664 0.9527; 0.1590 0.4035 0.9518; 0.9991 0.5144 0.1971; 0.1621 0.7566 0.1996; 0.9945 0.6664 0.4520; 0.1521 0.9203 0.4469; 0.9952 0.5008 0.7023; 0.1601 0.7542 0.7017; 0.9991 0.6708 0.9454; 0.1612 0.9232 0.9475; 0.3351 0.9995 0.2039; 0.4928 0.2475 0.1959; 0.3345 0.1723 0.4578; 0.5078 0.4106 0.4553; 0.3353 0.9910 0.7017; 0.5156 0.2435 0.7028; 0.3229 0.1670 0.9393; 0.5021 0.4170 0.9424; 0.3377 0.4882 0.2006; 0.5015 0.7569 0.2039; 0.3381 0.6636 0.4484; 0.5176 0.9223 0.4476; 0.3124 0.4906 0.6991; 0.5139 0.7542 0.6926; 0.3417 0.6695 0.9525; 0.5015 0.9075 0.9454; 0.6683 0.9955 0.1932; 0.8336 0.2519 0.1996; 0.6705 0.1670 0.4462; 0.8333 0.4172 0.4470; 0.6715 0.0022 0.7046; 0.8348 0.2518 0.6983; 0.6799 0.1715 0.9534; 0.8280 0.4157 0.9524; 0.6574 0.4926 0.1976; 0.8386 0.7565 0.1977; 0.6741 0.6644 0.4445; 0.8329 0.9177 0.4499; 0.6758 0.5049 0.6973; 0.8332 0.7521 0.7026; 0.6613 0.6624 0.9533; 0.8391 0.9213 0.9481"}}, "notes_on_the_results": {"doubts": ["The search for electronic states lowered the wurtzite phase by 0.09 eV a cell in HSE06. The lower energy is used, but the atoms weren't relaxed again in that state.", "In the wurtzite phase our DFT code warned of changed_order and unconfirmed_state.", "In r²SCAN+rVV10 the wurtzite phase has almost no gap, for which these k-points are few.", "The search for electronic states lowered the layered phase by 0.93 eV a cell in LDA. The lower energy is used, but the atoms weren't relaxed again in that state.", "In the layered phase our DFT code warned of changed_order, lower_energy_magnetic_state and unconfirmed_state.", "The cell's net moment differs between the layered phase and the wurtzite phase, at 48 against 50 μB in PBEsol and 2 against 16 μB in LDA, so the energy between them includes a change of spins.", "In r²SCAN+rVV10 the layered phase has almost no gap, for which these k-points are few.", "In the r²SCAN+rVV10 relaxation's own k-point and electronic state, the layered phase lies at -9.5 meV per formula unit, and not -4.2.", "In PBEsol, the rock salt phase didn't settle, so it has no value there.", "The search for electronic states lowered the rock salt phase by 0.95 eV a cell in LDA. The lower energy is used, but the atoms weren't relaxed again in that state.", "In the rock salt phase our DFT code warned of changed_order, lost_moment, lower_energy_magnetic_state and unconfirmed_state.", "The cell's net moment differs between the rock salt phase and the wurtzite phase, at 6 against 16 μB in LDA, so the energy between them includes a change of spins.", "In the r²SCAN+rVV10 relaxation's own k-point and electronic state, the rock salt phase lies at -206.4 meV per formula unit, and not -198.0.", "In the zinc blende phase our DFT code warned of excitonic_instability.", "The cell's net moment differs between the zinc blende phase and the wurtzite phase, at 58 against 60 μB in r²SCAN+rVV10, 58 against 60 μB in r²SCAN, 45 against 50 μB in PBEsol, 40 against 16 μB in LDA and 58 against 60 μB in HSE06, so the energy between them includes a change of spins.", "In LDA the zinc blende phase and the wurtzite phase ended in unlike magnetic orders, so the energy between them can be far from that within either order.", "In r²SCAN+rVV10 the zinc blende phase has almost no gap, for which these k-points are few."]}, "run_times": ["one phase's search with PET-MAD, and its r²SCAN+rVV10 relaxations in our DFT code, 3 runs (96 atoms): 206 to 947 s each on 4 vCPUs (AMD EPYC).", "one phase's search with PET-MAD, and its r²SCAN+rVV10 relaxations in our DFT code, 3 runs (96 atoms): 122 to 473 s each on 8 vCPUs (AMD EPYC).", "one route's r²SCAN+rVV10 relaxations and elastic bands in our DFT code, with starts and steps from PET-MAD (96 atoms): 5,189 s on 4 vCPUs (AMD EPYC).", "r²SCAN+rVV10 single points in our DFT code, with a search for lower electronic states and Bader charges (96 atoms): 1,078 s on 8 vCPUs (AMD EPYC).", "the phases, bands and saddle relaxed again in r²SCAN, in our DFT code, with steps from PET-MAD (96 atoms): 1,959 s on 4 vCPUs (AMD EPYC).", "r²SCAN single points in our DFT code, with a search for lower electronic states (96 atoms): 1,124 s on 8 vCPUs (AMD EPYC).", "the phases, bands and saddle relaxed again in PBEsol, in our DFT code, with steps from PET-MAD (96 atoms): 8,651 s on 8 vCPUs (AMD EPYC).", "PBEsol single points in our DFT code, with a search for lower electronic states (96 atoms): 641 s on 16 vCPUs (AMD EPYC).", "the phases, bands and saddle relaxed again in LDA, in our DFT code, with steps from PET-MAD (96 atoms): 11,663 s on 8 vCPUs (AMD EPYC).", "LDA single points in our DFT code, with a search for lower electronic states (96 atoms): 930 s on 16 vCPUs (AMD EPYC).", "HSE06 single points in our DFT code, with a search for lower electronic states (96 atoms): 210 s on one H200.", "HSE06 single points in our DFT code, with a search for lower electronic states (96 atoms): 399 s on one H100."]}